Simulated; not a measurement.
{"formula": "K2CrCl5·H2O", "space_group": "Pnma", "property": "band gap", "method": {"name": "HSE06, without phonons or spin–orbit coupling", "program": "dft", "known_error": "In our tests on 44 magnetic insulators of 3d metals, HSE06 missed the measured gap, mostly an edge of absorption, by 0.7 eV on average, and was usually too wide."}, "notes": ["Excitations within a partly filled d shell can absorb light far below this gap.", "Coordinates of k are in the reciprocal axes of the conventional cell.", "The remaining notes are on the crystal's structure and ground state.", "r²SCAN+U can choose the wrong magnetic order, or give one to a crystal that really has none."], "structure": {"cell": {"a": 13.546, "b": 9.243, "c": 7.419}, "sites": [["K", "8d", 0.1522, 0.0016, 0.1254], ["Cr", "4c", 0.3948, 0.25, 0.1938], ["O", "4c", 0.0199, 0.25, 0.4519], ["H", "8d", 0.0371, 0.1647, 0.5235], ["Cl", "4c", 0.2521, 0.25, 0.3713], ["Cl", "4c", 0.2993, 0.25, 0.9267], ["Cl", "4c", 0.492, 0.25, 0.4599], ["Cl", "8d", 0.1001, 0.0047, 0.6937]], "relaxed_in": "r²SCAN+U (U = 1 eV on Cr)", "starting_structure": "a calculated one from the Materials Project"}, "values": {"band_gap_eV": 4.3, "gap_type": "direct", "valence_top_at": "Γ", "conduction_bottom_at": "Γ", "least_direct_gap_eV": 4.3, "sizes_of_the_largest_moments_within_atomic_spheres_μB": {"Cr": 2.53}}, "ground_state": {"method": "r²SCAN+U", "program": "dft", "energy_above_hull_meV_per_atom": 0, "band_gap_eV": 3.12, "magnetic_order": "antiferromagnetic"}, "notes_on_the_results": {"notes": ["The valence bands are as high at the zone-boundary point k = (0.5, 0, 0), to within 0.01 eV."]}, "run_times": {"this_property": ["HSE06 single point with band energies (44 atoms, 8 k-points, bands at 4 k-points, spin-polarised): 72 s on 32 vCPUs (AMD EPYC)."]}}